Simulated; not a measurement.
{"formula": "GaP", "space_group": "F-43m", "property": "self-trapping of a carrier as a small polaron", "of": {"carrier": "electron"}, "method": {"name": "r²SCAN supercell at one k-point, searched from several distortions in PBEsol, with the carrier's self-interaction avoided by taking its energy from an orbital of the distorted, neutral cell and its forces from a run with a twentieth of it", "program": "VASP 6.6.1, with our DFT code for the permittivities", "known_error": "In 34 cases in oxides and halides, of which only three were free holes, it agreed with measurement on whether a carrier traps itself."}, "notes": ["A starting distortion around a single atom was calculated for Ga, and for no other element.", "The remaining notes are on the crystal's structure and ground state.", "The gap in r²SCAN is typically 20 to 30% too narrow, by our tests."], "values": {"trapping_energy_eV": 0.0}, "structure": {"cell": {"a": 5.452}, "sites": [["Ga", "4a", 0, 0, 0], ["P", "4c", 0.25, 0.25, 0.25]], "relaxed_in": "r²SCAN", "starting_structure": "a measured one from the Crystallography Open Database"}, "ground_state": {"method": "r²SCAN", "program": "our DFT code", "energy_above_hull_meV_per_atom": 0, "magnetic_order": "none"}, "notes_on_the_results": {"notes": ["The supercell has 54 atoms, and its images lie 11.6 Å apart. In that cell, at one mean-value k-point, away from Γ, VASP relaxed two starting distortions with PBEsol, in which none bound the electron, and then the likeliest of them with r²SCAN. In r²SCAN, at that k-point, the undistorted cell's lowest empty orbital is 76% on Ga and 24% on P, counting only what lies within spheres about the atoms, which would miss much of it if it is s-like.", "No self-trapped electron was found. From the likeliest starting structure it spread too far to count as localised in both functionals, even when the forces that it exerts on the atoms were artificially increased. So the trapping energy is given as 0. A large polaron, wider than the cell, isn't ruled out."]}, "run_times": {"this_property": ["Our DFT code, r²SCAN single point (2 atoms, 6×6×6 k-mesh): 5 s on 4 vCPUs (Intel Xeon).", "Our DFT code, r²SCAN DFPT Γ-point phonons, permittivity and Born charges with their ground state (2 atoms, 7×7×7 k-mesh, 12×12×12 k-mesh for the density and further k-points of its own for the field's response): 9 s on 4 vCPUs (Intel Xeon 6975P-C).", "pydefect, finite-size charge corrections: 3 s on 4 vCPUs (AMD EPYC)."]}}